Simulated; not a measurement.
{"formula": "BaP3", "space_group": "C2/m", "property": "point defect", "of": {"defect": "interstitial H"}, "method": {"name": "r²SCAN+rVV10 supercell at one k-point, searched from several starting structures in PBEsol, corrected for its size, and set against HSE06's band edges", "program": "VASP 6.6.1, with our DFT code for the band edges and the permittivity, and pydefect 0.10.1 for the correction", "known_error": "Hydrogen's levels were 0.07 eV from measured ones on average in eight semiconductors; formation energies were 0.5 eV off for Schottky and Frenkel pairs, nearly all in halides, and a like calculation of neutral oxygen vacancies was 0.8 eV off."}, "notes": ["Charges from +1 to −1 were calculated, in a supercell of 48 atoms whose images lie 9.5 Å apart. There, at one mean-value k-point, away from Γ, VASP relaxed 13 defect structures with PBEsol, and then, with r²SCAN+rVV10, the best at each charge that the defect held. A relaxation stops, often at its first step in the second functional, once it is predicted to gain under 4 meV more in the first or 8 meV in the second, and that gain is counted. One that runs out of steps may have up to 50 meV left. The size correction (after Kumagai and Oba) uses a static permittivity of 12.2 to 15.1 by axis.", "H₂ is taken as no richer than at 1000 K and 1 bar, and all else is at 0 K.", "Only its likeliest places were calculated, so a lower one may have been missed. Only the nearest neighbours are listed, so longer bonds may be left out."], "caution": "The crystal's structure or ground state is in some doubt; see the notes after the results.", "structure": {"cell": {"a": 11.673, "b": 7.664, "c": 4.764, "beta": 112.63}, "sites": [["Ba", "4i", 0.1729, 0, 0.3139], ["P", "4i", 0.4079, 0, 0.0194], ["P", "8j", 0.0839, 0.2669, 0.7095]], "relaxed_in": "r²SCAN+rVV10", "starting_structure": "a calculated one from the Materials Project"}, "values": {"host_band_gap_eV": 1.17, "stable_charges": [1, 0], "transition_levels": [{"charges": "+1/0", "above_valence_band_eV": 1.14, "below_conduction_band_eV": 0.03, "kind": "shallow donor"}], "formation_energy_with_fermi_level_at_valence_band_top_eV": {"+1": 0.41, "0": 1.55, "-1": 3.0}, "formation_energy_with_fermi_level_in_mid_gap_eV": 0.99, "growth_for_these_energies": {"favours_the_defect": "most", "chemical_potentials_from_elements_at_0_K_eV": {"H": -0.71}, "in_equilibrium_with": ["H₂ gas at 1000 K and 1 bar"]}}, "ground_state": {"method": "r²SCAN+rVV10", "program": "our DFT code", "energy_above_hull_meV_per_atom": 0, "magnetic_order": "none"}, "notes_on_the_results": {"notes": ["Aligned by the mean electrostatic potential, HSE06's valence-band top lies 0.28 eV below r²SCAN+rVV10's, and its conduction-band bottom 0.18 eV above r²SCAN+rVV10's, whose gap is 0.71 eV with the supercell's settings. Unless it is said below, a deep level stays put while those edges move, so its depth changes by that edge's shift.", "The level (+1/0) is shallow: no deeper state of its electron was found by a search that began in PBEsol, and a hydrogen-like model with a calculated band mass of 0.4 free-electron masses binds it by roughly 0.028 eV. No negative state was found to be stable in the gap (though the crossing (+1/−1) lies only 0.13 eV inside the conduction band).", "At a charge of +1, it has 1 P at 1.41 Å.", "At a charge of −1 it or the atoms near it can rearrange, but the best such structure that was found misses being stable by 0.29 eV where it comes nearest: it has 1 P at 1.69 Å.", "The remaining notes are on the crystal's structure and ground state.", "At its size, the gap in r²SCAN+rVV10 is typically 20 to 40% too narrow, by our tests, and can be under half the real one."]}, "run_times": {"this_property": ["Our DFT code, r²SCAN single point, 2 runs (8 atoms): 3 s (45 k-points) and 5 s (192 k-points) on 4 vCPUs (AMD EPYC).", "Our DFT code, r²SCAN single point with band energies (8 atoms, 120 k-points, bands at 188 k-points): 5 s on 16 vCPUs (AMD EPYC).", "Our DFT code, r²SCAN single point with band energies, 4 runs (8 atoms): from 4 s (120 k-points, bands at 17 k-points) to 5 s (96 k-points, bands at 4 k-points) on 4 vCPUs (AMD EPYC), summing to 19 s.", "Our DFT code, HSE06 single point with band energies (8 atoms, 90 k-points, bands at 4 k-points): 1.9 min on 16 vCPUs (Intel Xeon).", "Our DFT code, r²SCAN DFPT Γ-point phonons, permittivity and Born charges with their ground state (8 atoms, 120 k-points, further k-points of its own for the field's response): 40 s on 16 vCPUs (Intel Xeon).", "pydefect, finite-size charge corrections, 13 runs: 2 to 3 s each on 4 vCPUs, summing to 33 s.", "Its runs, timed or not, include those on the perfect crystal, and any on an element, but not those behind its hull of competing phases."]}}